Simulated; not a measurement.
{"material": "amorphous SiO₂/largely crystalline HfO₂ with an oxide layer of 75% Yb and 25% Sr", "family": "dipole layers between amorphous silica and largely crystalline hafnia", "design": {"dopant": "Yb", "codopant": "Sr", "share": 25}, "added_cations_1e14_per_cm2": {"Sr": 1.81, "Yb": 5.44}, "method": "Learned potentials made this structure. NEP89 quenched the two films, and PET-MAD relaxed them, and then, with every mass set to 25 u, melted the middle of the stack at 5000 K, held it at 3200 K for 4.5 ps, cooled it to 1400 K in 9 ps and then to 100 K, and relaxed it. r²SCAN in VASP at 420 eV (PAW, Γ point, dipole correction) then relaxed it for up to 12 steps, towards 0.12 eV/Å. Atoms tagged 0 stayed where the potentials put them, and those tagged 2 moved as one body. A threshold shift is the vacuum step of a blank, which is the same stack with a layer of HfO₂, less this stack's. The learned potential is poor for open 4f shells, so it melted Lu in place of Yb, and only the DFT relaxation tells the two apart. There Yb is trivalent, with its 4f electrons held in the core, so their levels are left out of the gap. Our DFT code has no PAW file of Eu, Gd or Yb with 4f in the core, so VASP calculated these cells. The undoped ones are our DFT code's.", "check_against_measurements": "This method missed its check: for six elements, differences between mean shifts were 0.32 V off, where 0.25 was allowed and predicting no change gives 0.44. That supports a large change's direction, and not its size. The other quantities are unchecked. Measured with Sr alone, in other stacks: the most negative of five caps of unknown dose (Kirsch et al., Applied Physics Letters, 2008), whose shifts were 0.25 to 0.6 V in size (Sivasubramani et al., VLSI Symposium 2007). No measured shift was compared for Yb.", "limits": "There is no silicon channel, gate metal or fixed charge, and the layer was put at the interface by hand. The potentials have no explicit long-range electrostatics. PET-MAD's energies favour large dipoles more than r²SCAN's do, so it probably exaggerates differences between layers. The slab's free faces can set its gap. The melt's height is fixed by an assumed volume for each oxide, which the added thickness mostly repeats.", "note": "This is one small glass. Its step scatters from glass to glass by 0.6 to 1.2 V, depending on the layer, so only the mean of many is a prediction. A state's shares are of its weight inside VASP's PAW spheres, and another division would give other shares.", "zero_of_the_shifts": "The blank only adds HfO₂ to HfO₂, which should shift nothing, yet its vacuum step lies 0.26 ± 0.05 V from that of the stack with no layer, for an unknown cause. So the zero of these shifts is unsure by about that much, and those from the blank were mostly more negative than the measured ones.", "threshold_shift_of_all_cells_V": {"mean": -0.468, "standard_error": 0.078, "cells": 127, "mean_from_the_stack_with_no_layer": -0.205}, "r2SCAN": {"vacuum_step_hafnia_less_silica_eV": 0.101, "slab_gap_eV": 3.627, "highest_filled_state_shares": {"O": 0.94, "Si": 0.0, "Hf": 0.06, "Yb": 0.0, "Sr": 0.0}, "lowest_empty_state_shares": {"O": 0.48, "Si": 0.26, "Hf": 0.05, "Yb": 0.19, "Sr": 0.02}, "threshold_shift_V": -1.077, "largest_force_left_eV_per_angstrom": 0.169, "dopants": {"Sr": {"effective_coordination_number": 5.72, "oxygen_bond_angstrom": 2.574, "share_of_its_oxygens_on_Si": 0.73, "share_of_its_oxygens_on_Hf": 0.36}, "Yb": {"effective_coordination_number": 4.99, "oxygen_bond_angstrom": 2.169, "share_of_its_oxygens_on_Si": 0.5, "share_of_its_oxygens_on_Hf": 0.42}}, "Si_O_Si_bridges": 42, "oxygens_on_one_Si": 12, "O_O_bonds": 0}, "structure_from_the_learned_potentials": {"cell_angstrom": [10.5, 10.5, 29.0], "elements": "O O O O O O Si O Si Si Si O O O O O Si Si Si O O O O O O Si Si Si O O O Si O O O O Si O O O O Si O O O O Si Si O O Si Si O O Si O O O O O Si Si Si Si O O O Si O O O Si O O Hf O O Hf O Hf O O O Hf O Hf O O O O Hf O Hf Hf Hf Hf O O O O O O Hf O O O Hf O Hf O O O O Hf O O Hf Hf O O O Hf O O Hf O Hf O O O Hf Hf O O O Hf Hf O O O O Hf O O O Yb Sr O O O O O O Yb Yb Yb Yb O Sr O O Yb O", "tags": "1011100110110100010100100110001000010111100100001000111100111110010101012111221222212211122121112112112221111211222212122112211221112212211122211111111111111111111", "positions_angstrom": [[7.893, 2.548, 9.801], [5.072, 6.774, 6.357], [5.264, 6.413, 10.027], [9.689, 4.782, 9.486], [0.995, 8.152, 11.848], [7.881, 7.636, 6.019], [1.552, 8.604, 6.362], [4.676, 8.846, 9.934], [4.546, 5.042, 9.464], [4.148, 9.952, 6.194], [9.474, 10.11, 13.413], [3.56, 4.411, 10.529], [2.979, 3.093, 6.264], [2.262, 8.314, 18.455], [3.766, 5.393, 8.086], [9.77, 1.144, 8.451], [4.413, 2.364, 6.495], [7.217, 9.881, 11.122], [8.202, 1.289, 8.855], [5.852, 4.095, 9.188], [1.189, 4.68, 7.846], [5.832, 3.13, 6.187], [1.501, 5.775, 12.525], [2.469, 7.542, 7.226], [9.342, 5.638, 5.298], [8.225, 4.698, 15.509], [4.324, 9.983, 11.019], [9.357, 4.074, 5.745], [6.7, 7.83, 8.211], [0.802, 9.751, 7.226], [2.909, 9.793, 11.865], [0.252, 5.694, 8.707], [4.373, 0.968, 5.647], [9.897, 6.681, 7.706], [2.63, 5.498, 5.763], [7.048, 8.259, 10.817], [3.447, 0.871, 8.648], [0.456, 0.019, 12.654], [0.835, 10.026, 9.964], [7.566, 4.797, 11.091], [9.604, 6.293, 11.58], [7.42, 2.819, 6.467], [1.883, 1.278, 8.465], [4.469, 4.64, 15.275], [0.444, 3.66, 5.657], [4.423, 2.023, 8.084], [1.805, 4.212, 6.389], [0.62, 0.262, 8.465], [5.74, 10.286, 11.742], [3.784, 10.035, 7.787], [9.432, 7.019, 6.166], [6.34, 7.835, 6.634], [5.856, 2.85, 11.558], [1.092, 6.507, 9.844], [5.94, 7.798, 9.673], [6.984, 5.868, 15.544], [8.34, 2.939, 5.059], [7.462, 1.465, 7.4], [5.029, 7.015, 14.204], [3.842, 0.857, 10.234], [6.737, 3.525, 10.437], [0.707, 6.623, 11.422], [5.307, 6.005, 15.387], [3.541, 6.37, 6.812], [8.438, 3.956, 7.143], [7.602, 0.009, 9.679], [2.795, 9.296, 5.489], [9.184, 4.755, 11.017], [5.598, 9.187, 6.069], [9.147, 0.552, 14.685], [0.24, 7.899, 5.623], [1.26, 9.681, 11.485], [7.804, 3.056, 21.923], [7.393, 8.855, 15.839], [7.947, 2.936, 19.756], [6.131, 3.547, 19.19], [7.803, 10.057, 21.923], [3.965, 1.302, 22.42], [9.886, 3.629, 11.857], [1.3, 6.551, 23.515], [7.848, 1.304, 23.88], [10.332, 6.553, 22.121], [10.331, 3.053, 22.123], [2.356, 3.724, 16.854], [2.595, 4.802, 23.891], [1.3, 3.051, 23.516], [8.891, 7.431, 17.643], [0.594, 0.175, 16.723], [1.074, 0.052, 19.49], [7.847, 4.804, 23.878], [6.555, 3.051, 23.51], [3.582, 0.144, 17.942], [9.217, 4.802, 22.407], [10.456, 1.244, 18.434], [5.101, 5.124, 18.592], [8.738, 6.557, 19.607], [0.154, 1.302, 23.936], [1.097, 2.806, 17.977], [3.668, 8.203, 20.378], [5.408, 1.301, 23.941], [6.652, 1.176, 19.579], [0.836, 7.825, 16.209], [1.301, 10.051, 23.516], [0.153, 4.803, 23.937], [2.554, 6.555, 21.934], [2.776, 9.53, 15.016], [6.842, 7.744, 17.323], [0.296, 6.392, 19.198], [7.86, 10.056, 19.714], [10.33, 10.051, 22.124], [8.811, 10.41, 17.896], [3.93, 1.202, 20.254], [5.078, 10.052, 22.128], [6.554, 6.55, 23.509], [2.595, 1.305, 23.892], [5.407, 8.3, 23.941], [4.973, 1.68, 18.568], [9.218, 1.302, 22.408], [4.192, 3.448, 17.744], [2.552, 3.056, 21.932], [7.805, 6.556, 21.923], [2.342, 6.698, 19.69], [3.882, 5.35, 20.067], [2.595, 8.304, 23.889], [3.967, 8.301, 22.418], [8.967, 8.398, 20.309], [0.348, 6.123, 17.125], [5.407, 4.801, 23.941], [7.847, 8.303, 23.877], [1.244, 4.906, 15.599], [2.894, 10.0, 19.828], [2.195, 9.555, 16.869], [0.153, 8.3, 23.938], [5.078, 3.052, 22.128], [5.865, 1.354, 16.74], [6.554, 10.05, 23.51], [9.218, 8.302, 22.407], [7.387, 3.29, 15.458], [9.176, 1.284, 20.235], [8.773, 2.515, 17.972], [5.079, 6.551, 22.126], [3.965, 4.801, 22.419], [2.552, 10.058, 21.933], [8.929, 4.659, 20.25], [2.938, 2.207, 15.702], [5.063, 2.61, 15.193], [2.549, 7.265, 14.19], [8.343, 10.141, 12.22], [9.202, 4.978, 16.77], [5.054, 6.591, 16.946], [2.323, 5.598, 17.892], [9.57, 8.608, 13.97], [9.041, 5.056, 14.173], [2.469, 1.0, 14.087], [9.498, 9.085, 16.158], [0.53, 4.156, 13.495], [3.765, 2.728, 11.717], [1.943, 2.675, 12.908], [7.724, 7.042, 13.289], [6.867, 6.169, 18.839], [6.494, 9.006, 18.747], [7.916, 1.391, 16.372], [4.358, 1.593, 13.511]]}, "structure_after_r2SCAN": {"cell_angstrom": [10.5, 10.5, 29.0], "elements": "O O O O O O Si O Si Si Si O O O O O Si Si Si O O O O O O Si Si Si O O O Si O O O O Si O O O O Si O O O O Si Si O O Si Si O O Si O O O O O Si Si Si Si O O O Si O O O Si O O Hf O O Hf O Hf O O O Hf O Hf O O O O Hf O Hf Hf Hf Hf O O O O O O Hf O O O Hf O Hf O O O O Hf O O Hf Hf O O O Hf O O Hf O Hf O O O Hf Hf O O O Hf Hf O O O O Hf O O O Yb Sr O O O O O O Yb Yb Yb Yb O Sr O O Yb O", "tags": "1011100110110100010100100110001000010111100100001000111100111110010101012111221222212211122121112112112221111211222212122112211221112212211122211111111111111111111", "positions_angstrom": [[7.849, 2.501, 9.832], [5.072, 6.774, 6.357], [5.229, 6.401, 10.032], [9.628, 4.806, 9.418], [1.255, 7.976, 11.776], [7.881, 7.636, 6.019], [1.552, 8.604, 6.362], [4.752, 8.868, 9.942], [4.543, 5.016, 9.468], [4.148, 9.952, 6.194], [9.652, 9.772, 13.333], [3.559, 4.324, 10.494], [2.979, 3.093, 6.264], [2.552, 7.727, 18.29], [3.766, 5.393, 8.086], [9.77, 1.144, 8.451], [4.413, 2.364, 6.495], [7.372, 9.749, 11.064], [8.202, 1.289, 8.855], [5.886, 4.101, 9.239], [1.189, 4.68, 7.846], [5.832, 3.13, 6.187], [1.647, 5.525, 12.45], [2.469, 7.542, 7.226], [9.342, 5.638, 5.298], [8.493, 4.124, 15.394], [4.459, 10.023, 11.044], [9.357, 4.074, 5.745], [6.7, 7.83, 8.211], [0.802, 9.751, 7.226], [3.008, 9.74, 11.797], [0.252, 5.694, 8.707], [4.373, 0.968, 5.647], [9.897, 6.681, 7.706], [2.63, 5.498, 5.763], [7.13, 8.144, 10.771], [3.447, 0.871, 8.648], [0.594, -0.205, 12.61], [0.878, 9.939, 9.919], [7.664, 4.719, 11.172], [9.753, 6.143, 11.614], [7.42, 2.819, 6.467], [1.883, 1.278, 8.465], [4.735, 4.028, 15.092], [0.444, 3.66, 5.657], [4.423, 2.023, 8.084], [1.805, 4.212, 6.389], [0.62, 0.262, 8.465], [5.935, 10.256, 11.665], [3.784, 10.035, 7.787], [9.432, 7.019, 6.166], [6.34, 7.835, 6.634], [5.859, 2.894, 11.647], [1.16, 6.412, 9.824], [5.954, 7.767, 9.678], [7.23, 5.24, 15.522], [8.34, 2.939, 5.059], [7.462, 1.465, 7.4], [5.332, 6.439, 14.152], [3.911, 0.855, 10.218], [6.751, 3.521, 10.503], [0.85, 6.461, 11.424], [5.566, 5.384, 15.312], [3.541, 6.37, 6.812], [8.438, 3.956, 7.143], [7.724, -0.064, 9.638], [2.795, 9.296, 5.489], [9.279, 4.649, 10.984], [5.598, 9.187, 6.069], [9.324, 0.113, 14.659], [0.24, 7.899, 5.623], [1.392, 9.518, 11.4], [8.207, 2.377, 21.696], [7.757, 8.071, 15.623], [8.312, 2.276, 19.583], [6.488, 2.87, 19.044], [8.206, 9.378, 21.697], [4.368, 0.624, 22.194], [10.074, 3.463, 11.638], [1.703, 5.873, 23.289], [8.25, 0.626, 23.654], [10.735, 5.875, 21.895], [10.734, 2.374, 21.897], [2.727, 3.186, 16.644], [2.997, 4.123, 23.665], [1.703, 2.373, 23.289], [9.286, 6.792, 17.46], [0.956, -0.364, 16.49], [1.51, -0.476, 19.237], [8.25, 4.125, 23.652], [6.957, 2.372, 23.283], [3.972, -0.499, 17.747], [9.62, 4.124, 22.181], [10.846, 0.676, 18.211], [5.489, 4.452, 18.466], [9.131, 5.882, 19.439], [0.557, 0.623, 23.709], [1.474, 2.237, 17.734], [4.055, 7.535, 20.146], [5.811, 0.622, 23.714], [7.071, 0.505, 19.206], [1.169, 7.267, 16.026], [1.703, 9.372, 23.289], [0.556, 4.124, 23.711], [2.957, 5.877, 21.707], [3.081, 9.046, 14.855], [7.221, 7.023, 17.168], [0.666, 5.749, 19.018], [8.271, 9.397, 19.51], [10.733, 9.373, 21.898], [9.208, 9.802, 17.694], [4.364, 0.517, 20.05], [5.481, 9.373, 21.902], [6.957, 5.872, 23.282], [2.998, 0.626, 23.666], [5.81, 7.622, 23.714], [5.312, 1.064, 18.352], [9.62, 0.624, 22.182], [4.539, 2.862, 17.574], [2.955, 2.378, 21.706], [8.208, 5.877, 21.696], [2.71, 6.061, 19.493], [4.229, 4.674, 19.883], [2.998, 7.626, 23.663], [4.37, 7.623, 22.192], [9.365, 7.736, 20.096], [0.685, 5.556, 16.956], [5.81, 4.123, 23.714], [8.249, 7.625, 23.651], [1.568, 4.387, 15.412], [3.284, 9.348, 19.629], [2.524, 8.991, 16.719], [0.556, 7.622, 23.711], [5.481, 2.373, 21.902], [6.119, 0.77, 16.496], [6.957, 9.372, 23.284], [9.621, 7.623, 22.181], [7.681, 2.708, 15.33], [9.553, 0.623, 20.023], [9.184, 1.95, 17.821], [5.482, 5.872, 21.9], [4.368, 4.123, 22.193], [2.955, 9.379, 21.707], [9.317, 3.987, 20.051], [3.308, 1.627, 15.557], [5.359, 1.993, 14.929], [2.891, 6.772, 14.118], [8.52, 9.915, 12.156], [9.554, 4.367, 16.591], [5.332, 5.95, 16.868], [2.662, 5.02, 17.688], [9.827, 8.249, 13.787], [9.209, 4.596, 14.034], [2.603, 0.516, 13.961], [9.833, 8.496, 16.007], [0.668, 3.853, 13.378], [3.771, 2.656, 11.743], [2.044, 2.337, 12.934], [7.841, 6.723, 13.364], [7.279, 5.476, 18.639], [6.931, 8.316, 18.563], [8.183, 0.84, 16.338], [4.437, 1.155, 13.209]]}, "run_times": ["melt and quench of 2 cells with the learned potential PET-MAD, 64 runs (163 atoms): 2,283 to 5,986 s each on 4 vCPUs (AMD EPYC, Intel Xeon).", "r²SCAN relaxation in VASP, 127 runs (163 atoms): 1,312 to 5,011 s each on 16 vCPUs (AMD EPYC, Intel Xeon).", "HSE06 single point in VASP, 4 runs (163 atoms): 970 to 1,998 s each on 16 vCPUs (AMD EPYC)."]}